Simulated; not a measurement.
{"series": "Core levels after adsorption of the hydrides of group 15 on bare AlN(10-10)", "what_changes": "the element", "about": "These values are gathered from the members' own records, and the series may have further members that aren't given here. A pair of members is compared in the methods that have both. The methods disagree on it if two put it in opposite orders, each by more than any stated margin, and it's otherwise too close to tell if one is within that margin. Signs are counted likewise. A percentage is null where the mean size is within the margin. Agreement between methods doesn't show that they're right.", "quantities": [{"quantity": "shift of the named atom's line from the free molecule's, in eV", "methods_and_checks": ["Plane-wave PAW DFT in VASP 6.6.1, as the difference of total energies with and without a core hole, corrected on a surface for the hole's periodic images. Each functional takes the same structure, which r²SCAN+rVV10 in our DFT code relaxed, mostly from a learned potential's proposal. Each element's binding energies are tied to one measured line, so the functionals' agreement on their size shows little, and it's their changes between members that test them. The runs have a frozen core, and on our test molecules r²SCAN's 2p shifts of Al, Si, P and S were on average 6 to 7% larger than all-electron PySCF's, by up to 0.6 eV, and some metals' were off by as large a share or more. A small shift whose initial- and final-state parts nearly cancel can be off by a larger one. A member with unlike atoms of an element gives the sort that its note names. Unless the quantity names an element, that atom can be of another element from one member to the next, as the one that binds comes first. Outside metals each face has its own zero, its vacuum level, so a change of binding energy between faces includes that of their potentials, and spectra wouldn't show it as it stands. Members can differ in their site and coverage, and their own records have the known errors."], "members": [{"member": "NH3", "note": "1s of N in NH3, bonded to 3 H, and to Al of the surface; counted from free NH3's N bonded to 3 H; its sort is unchecked against measurements", "r²SCAN": 0.21, "HSE06": 0.23, "PBEsol": 0.14}, {"member": "PH3", "note": "2p3/2 of P in PH3, bonded to 3 H, and to Al of the surface; counted from free PH3's P bonded to 3 H; its sort is unchecked against measurements", "r²SCAN": -0.31, "HSE06": -0.26, "PBEsol": -0.43}, {"member": "AsH3", "note": "3d5/2 of As in AsH3, bonded to 3 H, and to Al of the surface; counted from free AsH3's As bonded to 3 H; its sort is unchecked against measurements", "r²SCAN": -0.46, "HSE06": -0.42, "PBEsol": -0.56}], "agreement": {"margin": 0.1, "all methods": {"on_each_member's_sign": {"agree": 3, "disagree": 0}, "on_each_pair's_order": {"agree": 3, "disagree": 0}}, "HSE06 against r²SCAN": {"on_each_member's_sign": {"agree": 3, "disagree": 0}, "on_each_pair's_order": {"agree": 3, "disagree": 0}, "mean_difference": 0.0367, "mean_absolute_difference_as_percent_of_the_mean_size": 11.2, "mean_absolute_difference_in_changes_between_members_as_percent_of_their_mean_size": 4.5}, "PBEsol against r²SCAN": {"on_each_member's_sign": {"agree": 3, "disagree": 0}, "on_each_pair's_order": {"agree": 3, "disagree": 0}, "mean_difference": -0.0967, "mean_absolute_difference_as_percent_of_the_mean_size": 29.6, "mean_absolute_difference_in_changes_between_members_as_percent_of_their_mean_size": 7.5}}}, {"quantity": "shift from the substrate's own line, of a surface atom that the species has changed, in eV", "methods_and_checks": ["Plane-wave PAW DFT in VASP 6.6.1, as the difference of total energies with and without a core hole, corrected on a surface for the hole's periodic images. Each functional takes the same structure, which r²SCAN+rVV10 in our DFT code relaxed, mostly from a learned potential's proposal. Each element's binding energies are tied to one measured line, so the functionals' agreement on their size shows little, and it's their changes between members that test them. The runs have a frozen core, and on our test molecules r²SCAN's 2p shifts of Al, Si, P and S were on average 6 to 7% larger than all-electron PySCF's, by up to 0.6 eV, and some metals' were off by as large a share or more. A small shift whose initial- and final-state parts nearly cancel can be off by a larger one. A member with unlike atoms of an element gives the sort that its note names. Unless the quantity names an element, that atom can be of another element from one member to the next, as the one that binds comes first. Outside metals each face has its own zero, its vacuum level, so a change of binding energy between faces includes that of their potentials, and spectra wouldn't show it as it stands. Members can differ in their site and coverage, and their own records have the known errors."], "members": [{"member": "NH3", "note": "2p3/2 of surface Al bonded to 3 N, and to N of the species; its sort is unchecked against measurements", "r²SCAN": 0.41, "HSE06": 0.44, "PBEsol": 0.4}, {"member": "PH3", "note": "2p3/2 of surface Al bonded to 3 N, and to P of the species; its sort is unchecked against measurements", "r²SCAN": 0.39, "HSE06": 0.45, "PBEsol": 0.39}, {"member": "AsH3", "note": "2p3/2 of surface Al bonded to 3 N, and to As of the species; its sort is unchecked against measurements", "r²SCAN": 0.44, "HSE06": 0.49, "PBEsol": 0.43}], "agreement": {"margin": 0.1, "all methods": {"on_each_member's_sign": {"agree": 3, "disagree": 0}, "on_each_pair's_order": {"agree": 0, "disagree": 0, "too_close_to_tell": 3}}, "HSE06 against r²SCAN": {"on_each_member's_sign": {"agree": 3, "disagree": 0}, "on_each_pair's_order": {"agree": 0, "disagree": 0, "too_close_to_tell": 3}, "mean_difference": 0.0467, "mean_absolute_difference_as_percent_of_the_mean_size": 11.3, "mean_absolute_difference_in_changes_between_members_as_percent_of_their_mean_size": null}, "PBEsol against r²SCAN": {"on_each_member's_sign": {"agree": 3, "disagree": 0}, "on_each_pair's_order": {"agree": 0, "disagree": 0, "too_close_to_tell": 3}, "mean_difference": -0.00667, "mean_absolute_difference_as_percent_of_the_mean_size": 1.6, "mean_absolute_difference_in_changes_between_members_as_percent_of_their_mean_size": null}}}]}